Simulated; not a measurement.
{"formula": "CaSn2Te4", "space_group": "Cmcm", "property": "relaxed structure and formation energy", "method": {"name": "r²SCAN+rVV10", "program": "dft"}, "notes": ["A learned potential took the relaxation's first steps, and DFT finished it. No distortion of lower symmetry was looked for, except any that an order of spins or orbitals brings, so the crystal may be unstable against one.", "The values with spin–orbit coupling rest on a further run, with no atom moved. All the others leave it out.", "The hull is built from a list of measured and predicted phases of these elements, in the same method. Most of those were relaxed by a learned potential and then loosely by DFT, which in a few left the potential's cell as it was.", "A label such as Te1 counts that element's sites, in the structure's order.", "The formation energy is relative to fcc Ca, grey Sn and trigonal Te.", "Our list of phases has no other structure of this formula, so none was compared."], "caution": "Some of these results are doubtful; see the notes after them.", "structure": {"cell": {"a": 4.443, "b": 14.592, "c": 13.869}, "sites": [["Ca", "4c", 0, 0.0938, 0.25], ["Sn", "8f", 0, 0.3627, 0.062], ["Te", "4a", 0, 0, 0], ["Te", "4c", 0, 0.4471, 0.25], ["Te", "8f", 0, 0.2751, 0.6417]], "relaxed_in": "r²SCAN+rVV10", "before_relaxation": {"source": "a calculated one from the Alexandria database", "space_group": "Cmcm", "cell": {"a": 4.507, "b": 14.777, "c": 13.979}, "sites": [["Ca", "4c", 0, 0.0939, 0.25], ["Sn", "8f", 0, 0.3637, 0.0616], ["Te", "4a", 0, 0, 0], ["Te", "4c", 0, 0.4495, 0.25], ["Te", "8f", 0, 0.2735, 0.6433]]}}, "values": {"formation_energy_eV_per_atom": -0.635, "energy_above_hull_meV_per_atom": 84, "cohesive_energy_eV_per_atom": 3.37, "band_gap_eV": 0.0, "states_at_fermi_level_per_eV_per_atom": 0.06, "unenhanced_sommerfeld_coefficient_mJ_per_K2_per_mol_of_atoms": 0.15, "density_g_per_cm3": 5.82, "volume_Å3_per_atom": 32.11, "magnetic_order": "none", "formation_energy_with_spin_orbit_eV_per_atom": -0.627, "band_gap_with_spin_orbit_eV": 0.0, "states_at_fermi_level_with_spin_orbit_per_eV_per_atom": 0.06, "dimensions_of_bonding": 3, "is_polar": false, "nearest_neighbours_Å": {"Sn–Te": 2.88, "Te–Te": 3.0, "Ca–Te": 3.09}, "neighbours": {"Ca": "8 Te (2 at 3.09, 4 at 3.29 and 2 at 3.73 Å)", "Sn": "6 Te at 2.88 to 3.19 Å [SnTe₆ octahedron, uneven bonds]", "Te1": "4 Sn at 3.11 Å and 2 Ca at 3.73 Å", "Te2": "2 Sn at 2.88 Å and 2 Ca at 3.09 Å", "Te3": "1 Te at 3.00 Å, 3 Sn (1 at 3.10 and 2 at 3.19 Å) and 2 Ca at 3.29 Å"}, "lowest_mixture_of_other_formulas": [{"formula": "Sn3Te4", "space_group": "R-3m", "share_of_atoms": 0.667, "formation_energy_eV_per_atom": -0.252, "structure_is_from": "Alexandria"}, {"formula": "CaTe", "space_group": "Fm-3m", "share_of_atoms": 0.286, "formation_energy_eV_per_atom": -1.927, "structure_is_from": "the Materials Project"}, {"formula": "Te", "share_of_atoms": 0.048}], "energy_above_that_mixture_meV_per_atom": 84}, "notes_on_the_results": {"notes": ["The states at the Fermi level are averaged over about 0.1 eV. Its bands overlap so little that this average may be what gives it most of them, so they and the Sommerfeld coefficient are only rough.", "Through its 8 Te, Ca shares faces with 2 Ca, edges with 10 Sn, and corners with 2 Ca and 4 Sn. Through its 6 Te, Sn shares edges with 5 Ca and 5 Sn, and corners with 2 Ca and 3 Sn (Sn–Te–Sn 129 to 180°).", "No moments survive from a start with parallel spins.", "It has no gap, as the valence and conduction bands overlap, by at least 0.14 eV.", "With spin–orbit coupling it has no gap, as the valence and conduction bands overlap by at least 0.20 eV. Without it there is none, as they overlap by at least 0.14 eV. The two overlaps come from different k-points, so a change in them needn't all be the coupling's.", "Its bands, in r²SCAN+rVV10, touch or overlap only slightly, and that functional can close a real gap."], "on_the_method": {"known_error": "On compounds with a large volume per atom in our tests, it missed measured formation enthalpies by 0.06 eV per atom and volumes by 1.7% on average. Its competing phases and elements may have used any of our builds. Put on one zero, their energies agreed within 0.13 meV per atom in nine of ten, but about one magnetic run in fifty ended in another state."}}, "run_times": {"relaxation_and_ground_state": ["The learned potential PET-MAD, first guess at the structure, which DFT may not use (14 atoms): 9 s on 4 vCPUs (AMD EPYC).", "r²SCAN+rVV10 single point, 2 runs (14 atoms): 18 s (80 k-points, light settings) and 21 s (24 k-points, spin-polarised) on 4 vCPUs (AMD EPYC).", "r²SCAN+rVV10 single point, 2 runs (14 atoms): 10 s (80 k-points, spin-polarised, light settings) and 14 s (192 k-points) on 16 vCPUs (AMD EPYC).", "r²SCAN+rVV10 relaxation (14 atoms, 96 k-points, 8 steps): 28 s on 16 vCPUs (AMD EPYC).", "r²SCAN+rVV10 single point with band energies, 3 runs (14 atoms, 96 k-points): from 13 s (bands at 20 k-points) to 25 s (bands at 118 k-points) on 16 vCPUs (AMD EPYC), summing to 53 s.", "r²SCAN+rVV10 single point with density of states (14 atoms, 81 k-points, 648-point k-mesh for the density of states): 25 s on 16 vCPUs (AMD EPYC).", "r²SCAN+rVV10+SOC single point with density of states (14 atoms, 81 k-points, 648-point k-mesh for the density of states): 9.7 min on 16 vCPUs (AMD EPYC).", "r²SCAN+rVV10+SOC single point with band energies (14 atoms, 81 k-points, bands at 13 k-points): 26 s on 16 vCPUs (AMD EPYC).", "Together these used 3.3 vCPU-hours."]}}